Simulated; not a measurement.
{"material": "amorphous Sc₀.₇Mg₀.₃O₀.₈₂N₀.₃₅ on monolayer WS₂", "family": "amorphous insulators on monolayer channels", "design": {"channel": "WS2", "host": "Sc", "guest": "Mg", "share": 0.3, "nitrogen": 0.3}, "what": "one cell of amorphous Sc₀.₇Mg₀.₃O₀.₈₂N₀.₃₅", "formula": "Mg16Sc37N19O43", "method": "Quenched from the melt with the learned potential PET-MAD, which also gave the vibrations, and relaxed with its cell in r²SCAN (our DFT code). The gap with vibrations is from one snapshot, so its difference from the gap at rest is noisy. A gap is at Γ. It passes over one filled level for every 20 anions, and up to as many empty ones that are spread over fewer than ten atoms. The optical permittivity is from r²SCAN in VASP.", "check_against_measurements": {"summary": "This method failed its check, against 20 barriers for holes by photoemission on MoS₂ and WS₂ of one or more layers. A change of insulator was 1.31 eV off (root mean square), where 0.5 was allowed and predicting no change gives 1.28. The values were 1.0 eV off, and the worst, one each of TiO₂ and ZnO, 2.5 eV. Three changes of channel on silica were 0.95 eV off, against 0.57. Six conduction edges by internal photoemission were from 0.4 eV too low to 1.4 eV too high. These figures are from before hydrogen was tethered to the anions in the melt. The channel's gap, which the barrier for electrons subtracts, is unchecked, as are the density, the permittivity and the bonds.", "properties": {}}, "caveats": ["By our own rule, a cell is partly crystallised if its cations' strongest Bragg peak is over half a perfect crystal's. Glassy ones have 0.15 to 0.4 of it, and some lie between.", "The hybrid's gaps of these glasses can miss those of real films by about 2 eV either way. Silica's is 9.9 eV against a measured 8.9 (Afanas'ev and Stesmans, 2000)."], "quench_ps": 13.8, "partly_crystallised": false, "gap_ev": {"r2scan": 2.925, "hse06": 3.725, "dielectric_dependent_pbe0": 4.138, "dielectric_dependent_pbe0_with_vibrations": 4.019}, "cations": {"Mg": {"anions_around": 4.438, "median_bond_angstrom": 2.069}, "Sc": {"anions_around": 5.459, "median_bond_angstrom": 2.136}}, "largest_force_left_ev_angstrom": 0.03, "structure_from_learned_potential": {"lattice_angstrom": [[11.264, 0.0, 0.0], [0.0, 11.264, 0.0], [0.0, 0.0, 11.264]], "sites_fractional": [["O", 0.3286, 0.3903, 0.9588], ["O", 0.0791, 0.273, 0.4673], ["O", 0.5451, 0.5115, 0.511], ["N", 0.2839, 0.0671, 0.4506], ["Mg", 0.6452, 0.4402, 0.3685], ["O", 0.9161, 0.9741, 0.7904], ["O", 0.6694, 0.7989, 0.5261], ["Mg", 0.2811, 0.9331, 0.3165], ["Sc", 0.9393, 0.5938, 0.2913], ["Mg", 0.9179, 0.5424, 0.9652], ["N", 0.2509, 0.0877, 0.9585], ["Mg", 0.0229, 0.7411, 0.4944], ["Sc", 0.6977, 0.5793, 0.8247], ["Sc", 0.7466, 0.6376, 0.4885], ["Mg", 0.4254, 0.025, 0.8687], ["O", 0.7401, 0.9273, 0.923], ["Mg", 0.6554, 0.3269, 0.9007], ["Sc", 0.137, 0.1226, 0.8142], ["Sc", 0.218, 0.6619, 0.8384], ["Sc", 0.9296, 0.9372, 0.9707], ["O", 0.8098, 0.4271, 0.8686], ["N", 0.1525, 0.8437, 0.4162], ["O", 0.0853, 0.8409, 0.9138], ["O", 0.7917, 0.9927, 0.348], ["Sc", 0.6115, 0.8108, 0.9722], ["Sc", 0.4228, 0.7417, 0.1233], ["O", 0.031, 0.0779, 0.2843], ["N", 0.9084, 0.7826, 0.6314], ["O", 0.8162, 0.4828, 0.4023], ["N", 0.182, 0.9313, 0.1595], ["O", 0.9863, 0.2337, 0.7617], ["Mg", 0.9256, 0.618, 0.7007], ["O", 0.8104, 0.26, 0.559], ["Sc", 0.698, 0.1313, 0.4313], ["Sc", 0.8629, 0.0785, 0.2033], ["O", 0.6528, 0.4154, 0.191], ["Sc", 0.3692, 0.2141, 0.0277], ["Sc", 0.9037, 0.2525, 0.9256], ["N", 0.3326, 0.5718, 0.4131], ["O", 0.1808, 0.9944, 0.6847], ["Sc", 0.7843, 0.8303, 0.7605], ["N", 0.8755, 0.7503, 0.3796], ["O", 0.7492, 0.1908, 0.8076], ["N", 0.4568, 0.1575, 0.1793], ["Mg", 0.1035, 0.7145, 0.0473], ["Sc", 0.1622, 0.4252, 0.042], ["O", 0.0818, 0.5908, 0.4278], ["Sc", 0.0375, 0.8734, 0.2625], ["N", 0.8406, 0.5667, 0.1336], ["N", 0.4762, 0.2794, 0.6307], ["Sc", 0.3331, 0.1265, 0.6219], ["Sc", 0.5427, 0.9755, 0.1983], ["Sc", 0.8298, 0.8964, 0.4969], ["Sc", 0.6548, 0.5994, 0.1541], ["O", 0.7483, 0.2607, 0.0377], ["Sc", 0.2582, 0.8649, 0.5684], ["O", 0.2057, 0.4996, 0.1993], ["Sc", 0.427, 0.1679, 0.3591], ["N", 0.2414, 0.2351, 0.7369], ["O", 0.6067, 0.6264, 0.9769], ["Mg", 0.4549, 0.5301, 0.9529], ["Mg", 0.1193, 0.3357, 0.6462], ["O", 0.7033, 0.0372, 0.5959], ["Mg", 0.6016, 0.425, 0.6456], ["O", 0.9885, 0.398, 0.2706], ["O", 0.3364, 0.3349, 0.3534], ["N", 0.4503, 0.8973, 0.0005], ["O", 0.3731, 0.7826, 0.2882], ["N", 0.1687, 0.7312, 0.6702], ["N", 0.5459, 0.0227, 0.3843], ["O", 0.9856, 0.3757, 0.023], ["Sc", 0.0472, 0.8715, 0.7231], ["O", 0.2744, 0.7199, 0.0093], ["Sc", 0.3662, 0.3617, 0.7679], ["Sc", 0.5833, 0.1509, 0.7125], ["Sc", 0.2558, 0.9071, 0.0008], ["Sc", 0.8442, 0.3891, 0.1546], ["N", 0.5244, 0.1776, 0.905], ["O", 0.8955, 0.9, 0.1461], ["Mg", 0.3709, 0.4757, 0.2486], ["Sc", 0.5491, 0.9323, 0.5446], ["O", 0.9576, 0.0242, 0.5483], ["Mg", 0.1937, 0.5799, 0.5628], ["O", 0.0946, 0.5726, 0.9418], ["Mg", 0.4691, 0.7198, 0.7146], ["O", 0.5571, 0.4437, 0.8196], ["O", 0.4555, 0.5668, 0.1338], ["O", 0.5863, 0.2698, 0.3738], ["Mg", 0.864, 0.1136, 0.675], ["Sc", 0.1578, 0.3505, 0.304], ["O", 0.0074, 0.4697, 0.661], ["Sc", 0.6244, 0.2402, 0.1919], ["O", 0.63, 0.6196, 0.3375], ["N", 0.6124, 0.7985, 0.1589], ["Sc", 0.9048, 0.3285, 0.417], ["O", 0.0644, 0.7028, 0.209], ["O", 0.6853, 0.0658, 0.1412], ["Sc", 0.6819, 0.0964, 0.9625], ["O", 0.197, 0.2687, 0.1452], ["Sc", 0.4759, 0.6775, 0.4168], ["O", 0.8517, 0.681, 0.8543], ["Sc", 0.8581, 0.3822, 0.6924], ["O", 0.2701, 0.4449, 0.6333], ["Sc", 0.0934, 0.0851, 0.4551], ["Sc", 0.1259, 0.1049, 0.1181], ["Mg", 0.7678, 0.8282, 0.2495], ["N", 0.4617, 0.015, 0.6907], ["O", 0.6232, 0.7534, 0.7819], ["O", 0.3791, 0.6073, 0.8086], ["Sc", 0.3912, 0.4192, 0.5023], ["O", 0.8057, 0.2328, 0.2919], ["N", 0.755, 0.5319, 0.6535], ["N", 0.9629, 0.106, 0.0248], ["O", 0.4253, 0.787, 0.5586], ["Sc", 0.2076, 0.6678, 0.3201]]}, "structure_after_r2scan": {"lattice_angstrom": [[11.333, -0.013, -0.168], [-0.013, 11.248, -0.102], [-0.168, -0.102, 11.176]], "sites_fractional": [["O", 0.3319, 0.3904, 0.9638], ["O", 0.0837, 0.27, 0.4665], ["O", 0.5, 0.5545, 0.5732], ["N", 0.286, 0.0754, 0.4479], ["Mg", 0.6648, 0.4294, 0.3594], ["O", 0.9026, 0.9651, 0.7836], ["O", 0.6801, 0.8061, 0.552], ["Mg", 0.2825, 0.9346, 0.3198], ["Sc", 0.9388, 0.5963, 0.2893], ["Mg", 0.9201, 0.5415, 0.9674], ["N", 0.252, 0.0874, 0.9592], ["Mg", 0.023, 0.7439, 0.4905], ["Sc", 0.6996, 0.5762, 0.8327], ["Sc", 0.7534, 0.6405, 0.4941], ["Mg", 0.4318, 0.0247, 0.8693], ["O", 0.7343, 0.9211, 0.9184], ["Mg", 0.6599, 0.3269, 0.9067], ["Sc", 0.1413, 0.1248, 0.8114], ["Sc", 0.2174, 0.6625, 0.8357], ["Sc", 0.9264, 0.9296, 0.9628], ["O", 0.8107, 0.4253, 0.8702], ["N", 0.1494, 0.8525, 0.4168], ["O", 0.0846, 0.8433, 0.9083], ["O", 0.7987, 0.9971, 0.3465], ["Sc", 0.6086, 0.8064, 0.9714], ["Sc", 0.4241, 0.7414, 0.128], ["O", 0.0335, 0.0776, 0.2819], ["N", 0.9076, 0.7705, 0.6272], ["O", 0.8251, 0.4868, 0.4041], ["N", 0.1839, 0.9317, 0.1576], ["O", 0.988, 0.2287, 0.7612], ["Mg", 0.9283, 0.6131, 0.7063], ["O", 0.8179, 0.2552, 0.5517], ["Sc", 0.7033, 0.1329, 0.4295], ["Sc", 0.8659, 0.082, 0.1989], ["O", 0.6548, 0.4128, 0.1829], ["Sc", 0.3706, 0.2155, 0.0256], ["Sc", 0.9077, 0.2497, 0.9234], ["N", 0.3258, 0.5711, 0.4098], ["O", 0.1826, 0.9997, 0.6806], ["Sc", 0.7717, 0.8206, 0.7465], ["N", 0.8687, 0.751, 0.3767], ["O", 0.7508, 0.1947, 0.8037], ["N", 0.4584, 0.1583, 0.1785], ["Mg", 0.1065, 0.7178, 0.0421], ["Sc", 0.1646, 0.4252, 0.039], ["O", 0.0811, 0.5957, 0.4228], ["Sc", 0.0409, 0.8786, 0.2575], ["N", 0.8367, 0.5648, 0.1326], ["N", 0.4711, 0.288, 0.6266], ["Sc", 0.3331, 0.1349, 0.6216], ["Sc", 0.5418, 0.9782, 0.1931], ["Sc", 0.8304, 0.8979, 0.4958], ["Sc", 0.654, 0.5994, 0.1603], ["O", 0.758, 0.255, 0.0387], ["Sc", 0.2601, 0.866, 0.5747], ["O", 0.2049, 0.5007, 0.1973], ["Sc", 0.4311, 0.1719, 0.3602], ["N", 0.2441, 0.2414, 0.7425], ["O", 0.6072, 0.6219, 0.9837], ["Mg", 0.4564, 0.5278, 0.9589], ["Mg", 0.1155, 0.3337, 0.6453], ["O", 0.702, 0.046, 0.5934], ["Mg", 0.5917, 0.4343, 0.6508], ["O", 0.9918, 0.3994, 0.271], ["O", 0.3386, 0.3363, 0.3528], ["N", 0.4525, 0.8989, 0.0057], ["O", 0.3684, 0.7805, 0.2907], ["N", 0.1701, 0.7345, 0.6672], ["N", 0.5482, 0.0229, 0.3824], ["O", 0.989, 0.3758, 0.0233], ["Sc", 0.0388, 0.8774, 0.7119], ["O", 0.2764, 0.7223, 0.0073], ["Sc", 0.3632, 0.3761, 0.7704], ["Sc", 0.5822, 0.1603, 0.7118], ["Sc", 0.2585, 0.9086, 0.9996], ["Sc", 0.8475, 0.3863, 0.1524], ["N", 0.5313, 0.1771, 0.9096], ["O", 0.8948, 0.9016, 0.141], ["Mg", 0.3706, 0.4757, 0.2491], ["Sc", 0.5496, 0.9366, 0.547], ["O", 0.9651, 0.0124, 0.5566], ["Mg", 0.1905, 0.5825, 0.5588], ["O", 0.0949, 0.5726, 0.9365], ["Mg", 0.472, 0.6799, 0.6962], ["O", 0.5578, 0.4402, 0.8262], ["O", 0.4557, 0.5677, 0.139], ["O", 0.5918, 0.272, 0.3731], ["Mg", 0.8634, 0.1107, 0.674], ["Sc", 0.1607, 0.3492, 0.3019], ["O", 0.9987, 0.4621, 0.6567], ["Sc", 0.6255, 0.2374, 0.1864], ["O", 0.6178, 0.598, 0.3626], ["N", 0.6116, 0.7937, 0.1653], ["Sc", 0.9146, 0.3316, 0.4189], ["O", 0.0614, 0.7049, 0.2024], ["O", 0.6857, 0.0639, 0.1381], ["Sc", 0.6886, 0.0937, 0.9575], ["O", 0.1974, 0.2694, 0.1423], ["Sc", 0.4675, 0.6761, 0.4263], ["O", 0.8502, 0.6787, 0.855], ["Sc", 0.851, 0.3774, 0.6909], ["O", 0.2575, 0.4439, 0.6282], ["Sc", 0.0988, 0.0794, 0.4566], ["Sc", 0.1267, 0.1043, 0.1144], ["Mg", 0.7719, 0.8363, 0.2432], ["N", 0.4636, 0.0253, 0.6888], ["O", 0.6147, 0.7394, 0.7858], ["O", 0.3704, 0.5895, 0.8095], ["Sc", 0.383, 0.4253, 0.509], ["O", 0.8089, 0.238, 0.2896], ["N", 0.7496, 0.5271, 0.6527], ["N", 0.9634, 0.1013, 0.0194], ["O", 0.4256, 0.7947, 0.5614], ["Sc", 0.2057, 0.6686, 0.3148]]}, "run_times": ["r²SCAN and HSE06 on the channel in our DFT code, 2 runs (3 to 12 atoms): 22 to 28 s each on 16 vCPUs (AMD EPYC, Intel Xeon).", "melt, quench and vibrations of the glass with PET-MAD, 6 runs (115 atoms): 1,819 to 2,523 s each on 4 vCPUs (AMD EPYC).", "r²SCAN relaxation of the glass in our DFT code, 6 runs (115 atoms): 99 to 1,086 s each on 16 vCPUs (AMD EPYC, Intel Xeon).", "levels of the glass in our DFT code, once with HSE06 and twice with dielectric-dependent PBE0, 6 runs (115 atoms): 257 to 547 s each on 16 vCPUs (AMD EPYC).", "melt and quench of the film with PET-MAD, 16 runs (142 atoms): 1,561 to 2,789 s each on 4 vCPUs (AMD EPYC).", "relaxation of the sheet on the film with PET-MAD and D3, 16 runs (178 atoms): 333 to 704 s each on 4 vCPUs (AMD EPYC).", "r²SCAN+rVV10 relaxation of the stack in our DFT code, 16 runs (178 atoms): 73 to 138 s each on 16 vCPUs (AMD EPYC, Intel Xeon)."]}